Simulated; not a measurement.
{"formula": "Zr2Co3", "space_group": "Cmce", "property": "altermagnetism and spin splitting", "method": {"name": "r²SCAN", "program": "dft", "known_error": "Its classing of a given order agreed with a second analysis for all 137 antiferromagnets in our tests, so it is as sure as the calculated order and structure."}, "notes": ["The remaining notes are on the crystal's structure and ground state.", "r²SCAN puts the magnetic metals Cr, Fe and Co too low in energy beside many of their compounds, so one that has been made can seem unstable, most of all where that element is among its competing phases.", "r²SCAN can give a metal moments that are too large, or that the real one lacks, and can choose the wrong order."], "values": {"is_altermagnet": false, "largest_spin_moment_within_a_sphere_μB": 1.77, "best_other_order_less_best_altermagnet_meV_per_magnetic_atom": -61}, "structure": {"cell": {"a": 5.095, "b": 8.868, "c": 6.786}, "sites": [["Zr", "8f", 0, 0.1618, 0.4041], ["Co", "4a", 0, 0, 0], ["Co", "8e", 0.25, 0.3936, 0.25]], "relaxed_in": "r²SCAN", "starting_structure": "a calculated one from the Alexandria database"}, "ground_state": {"method": "r²SCAN", "program": "dft", "energy_above_hull_meV_per_atom": 84, "magnetic_order": "antiferromagnetic"}, "notes_on_the_results": {"notes": ["In the calculated order, spins are parallel out to 3.88 Å, and opposed in all of the Co1–Co2 pairs at 4.08 Å and in none of the Co1–Co1 pairs at 4.24 Å. An element's sites are numbered as they come in the structure. The real crystal's pattern can be another.", "It isn't an altermagnet, since a translation takes one spin's atoms to the other's, which makes the two spins' bands the same at every k-point. Of the orders that were searched, the best altermagnet lies 61 meV per Co higher. That compares the best order of each sort on the structure and k-points of the search's rougher runs, and so leaves out what each gains by relaxing."]}}